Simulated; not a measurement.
{"formula": "C5H5Br2N", "space_group": "Pca2_1", "property": "refractive index and optical absorption", "method": {"name": "r²SCAN+rVV10 by independent particles, moved to HSE06's gap, without excitons, local fields, phonons or spin–orbit coupling", "program": "dft", "known_error": "In our tests on three crystals of molecules or rare-gas atoms the refractive index was 6 to 9% too high, partly because their relaxed cells are denser than the measured ones."}, "notes": ["Local fields, which are strong in a molecule or a molecular ion, would lower the index most along its bonds, and can halve the birefringence.", "The onsets rest on HSE06's gap, which is too narrow in such crystals, and leave out excitons, which lower a real edge and so take back much of that error, or reverse it. In our two tests, that gap lay 0.3 and 0.4 eV above the measured edge of absorption.", "The remaining notes are on the crystal's structure and ground state.", "In a crystal of molecules, the gap in r²SCAN+rVV10 was typically 35 to 45% narrower than by G₀W₀ in our tests."], "caution": "Some of these results are doubtful; see the notes after them.", "values": {"refractive_index_at_long_wavelengths": 1.85, "electronic_permittivity": 3.41, "refractive_index_at_589_nm": 1.91, "refractive_index_at_589_nm_by_polarisation": {"along a": 1.81, "along b": 1.78, "along c": 2.12}, "birefringence_at_long_wavelengths": 0.292, "birefringence_at_589_nm": 0.343, "abbe_number": 19, "onset_of_direct_absorption_at_1_per_μm_eV": 3.67, "onset_above_band_gap_eV": 0.09, "onset_of_direct_absorption_at_10_per_μm_eV": 3.92, "direct_absorption_at_589_nm_per_μm": 0, "efficiency_of_an_ideal_solar_cell_0.5_μm_thick_by_direct_absorption_percent": 0.7}, "structure": {"cell": {"a": 14.057, "b": 4.503, "c": 10.609}, "sites": [["C", "4a", 0.0689, 0.1369, 0], ["C", "4a", 0.1297, 0.9226, 0.0456], ["C", "4a", 0.1325, 0.0903, 0.7964], ["C", "4a", 0.194, 0.7927, 0.9626], ["C", "4a", 0.1965, 0.878, 0.8369], ["H", "4a", 0.019, 0.3653, 0.847], ["H", "4a", 0.0174, 0.254, 0.0571], ["H", "4a", 0.1256, 0.8604, 0.144], ["H", "4a", 0.2436, 0.6239, 0.9943], ["H", "4a", 0.2473, 0.7796, 0.7729], ["N", "4a", 0.0714, 0.2129, 0.8778], ["Br", "4a", 0.1006, 0.3593, 0.326], ["Br", "4a", 0.1256, 0.2163, 0.6275]], "relaxed_in": "r²SCAN+rVV10", "starting_structure": "a measured one from the Crystallography Open Database"}, "ground_state": {"method": "r²SCAN+rVV10", "program": "dft", "energy_above_hull_meV_per_atom": 233, "magnetic_order": "none"}, "notes_on_the_results": {"notes": ["Every transition is moved up by 0.82 eV, which makes the least direct gap 3.59 eV, as in HSE06. That is also its band gap.", "The transition across r²SCAN+rVV10's least direct gap, at Γ, is weak: its Kane energy 2|p|²/m is 0.05 eV, as a mean over polarisations (0.00 along a, 0.00 along b and 0.14 along c). The first transition at that point whose mean Kane energy is 1 eV or more lies 1.15 eV higher.", "The polarisations' onsets lie close together: their spread, from where one reaches 1 per μm to where all do, is 0.05 eV.", "Up to 11 eV, the mean ε₂, smoothed by 0.1 eV, has 7 peaks, of which the lowest in energy and the most prominent are 1.9 at 4.1 eV, 6.4 at 5.9 eV, 2.4 at 7.4 eV and 3.5 at 9.7 eV.", "Spin–orbit coupling, which is left out, narrows the band gap by 0.08 eV, and may move the onsets by as much."]}, "run_times": {"this_property": ["HSE06 single point with band energies (52 atoms, 20 k-points, bands at 7 k-points): 45 s on 32 vCPUs (Intel Xeon).", "r²SCAN+rVV10 single point with independent-particle optics (52 atoms, 24 k-points, 235 bands, k·p interpolation between the k-points): 28 s on 16 vCPUs (AMD EPYC).", "r²SCAN+rVV10 single point with independent-particle optics (52 atoms, 24 k-points, 1 k-point for the optics, 79 empty bands): 64 s on 16 vCPUs (Intel Xeon).", "Together these used 49 vCPU-minutes."]}}